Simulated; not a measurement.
{"formula": "CaZnSi3O8", "space_group": "P-1", "property": "large polarons", "method": {"name": "r²SCAN, by Fröhlich's model and Feynman's solution of it, from the band masses, the Born charges and the vibrations at Γ", "program": "dft", "known_error": "In our tests on six simple semiconductors and halides, the electrons' coupling lay within 20% of the value that follows from measurements in five (listed by Devreese, arXiv:cond-mat/0004497) and was half of it in CuCl (whose measured phonon we took from memory), and holes, edges of d or f bands and compounds of Pb, Bi or Po weren't tested."}, "notes": ["Masses are in electron masses, at the polar phonons' energy from each band edge, and α is the Fröhlich coupling. The model leaves out short-range forces, which can trap a carrier whatever its α.", "Here k is in the reciprocal vectors of the cell that is given.", "The remaining notes are on the crystal's structure and ground state.", "The gap in r²SCAN is typically 20 to 30% too narrow, by our tests."], "caution": "Some of these results are doubtful; see the notes after them.", "structure": {"cell": {"a": 7.214, "b": 8.117, "c": 7.963, "alpha": 53.88, "beta": 73.66, "gamma": 63.74}, "sites": [["Ca", "2i", 0.1484, 0.2241, 0.0454], ["Zn", "2i", 0.2057, 0.6754, 0.6367], ["Si", "2i", 0.2483, 0.3336, 0.3399], ["Si", "2i", 0.3084, 0.9181, 0.7771], ["Si", "2i", 0.3687, 0.7246, 0.2213], ["O", "2i", 0.0492, 0.4038, 0.2271], ["O", "2i", 0.175, 0.791, 0.8045], ["O", "2i", 0.2315, 0.1714, 0.589], ["O", "2i", 0.2656, 0.8446, 0.3468], ["O", "2i", 0.2738, 0.5418, 0.2985], ["O", "2i", 0.2826, 0.9293, 0.9825], ["O", "2i", 0.3845, 0.3696, 0.7913], ["O", "2i", 0.4448, 0.2026, 0.2489]], "relaxed_in": "r²SCAN", "starting_structure": "a measured one from the Crystallography Open Database"}, "values": {"electron_frohlich_coupling": 2.27, "electron_polaron_binding_meV": 162, "electron_polaron_mass_m_e": 0.77, "hole_frohlich_coupling": 9.27, "hole_polaron_binding_meV": null, "hole_polaron_mass_m_e": null, "mean_longitudinal_polar_phonon_meV": 70}, "ground_state": {"method": "r²SCAN", "program": "dft", "energy_above_hull_meV_per_atom": 4, "magnetic_order": "none"}, "notes_on_the_results": {"notes": ["ε∞ is 2.63 and ε₀ is 6.17, and 1/ε∞ − 1/ε₀, as a mean over directions, is 0.218. The longitudinal polar modes that screen most lie between 28 and 148 meV. One mean stands for them only roughly.", "Electrons, at Γ: the conductivity mass is 0.50, and α uses ⟨√m⟩² = 0.50. Summed over the polar modes, α is 2.27, and with a mean phonon of 70 meV the length √(ħ/2mω) is 10.5 Å. The polaron is bound by 162 meV, and its mass is 0.77.", "Holes, at the zone-boundary point k = (0, 0, 0.5): the conductivity mass is 5.7, and α uses ⟨√m⟩² = 8.4. Summed over the polar modes, α is 9.27, and with a mean phonon of 70 meV the length √(ħ/2mω) is 2.6 Å. The polaron is bound by 838 meV, and its mass is 2300. With the band's anisotropy, the coupling is taken to add to the polaron's mass as α = 12.93 would in a round band. By direction and band, the masses run from about 2.5 to 77 or more, so one mass stands for them only roughly. The polaron's binding and mass count as no value, since so strongly coupled a carrier may well trap itself and hop, which a large polaron's model doesn't describe.", "The remaining notes are on the crystal's structure and ground state.", "The crystal's relaxation began in space group P-1 with 52 atoms in the primitive cell, and ended within 0.03 Å of a smaller cell in that group."]}, "run_times": {"this_property": ["r²SCAN DFPT Γ-point phonons, permittivity and Born charges with their ground state (26 atoms, 36 k-points, further k-points of its own for the field's response): 66 s on 16 vCPUs (AMD EPYC).", "r²SCAN single point with band energies, 2 runs (26 atoms, 36 k-points, bands at 189 k-points): 27 to 32 s each on 16 vCPUs.", "Together these used 33 vCPU-minutes."]}}